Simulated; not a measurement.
{"formula": "RbLiTb2S4", "space_group": "Cmcm", "property": "band gap", "method": {"name": "HSE06, without phonons or spin–orbit coupling", "program": "our DFT code", "known_error": "In our tests on six semiconductors with 4f electrons in the core, HSE06's gap was narrower than the measured one, mostly an edge of absorption, by 0.35 eV on average and by up to 0.6."}, "notes": ["HSE06's band edges were sought on its k-mesh, at points where the ground state's bands lie at or near their edges, and where its own levels pointed to a narrower gap. So a place that symmetry doesn't fix is usually taken from those bands, and is only rough.", "Real 4f levels can lie within the gap, and absorb light below it.", "Coordinates of k are in the reciprocal axes of the conventional cell.", "The remaining notes are on the crystal's structure and ground state.", "Tb is calculated as trivalent, with its 4f electrons held in the core, so their moment and levels are left out. Its PAW file is pslibrary's, regenerated with an added f projector that was set by agreement with VASP."], "structure": {"cell": {"a": 4.052, "b": 13.608, "c": 14.01}, "sites": [["Rb", "4c", 0, 0.1065, 0.25], ["Li", "4c", 0, 0.8295, 0.25], ["Tb", "8f", 0, 0.3659, 0.0606], ["S", "4a", 0, 0, 0], ["S", "4c", 0, 0.4185, 0.25], ["S", "8f", 0, 0.2604, 0.6059]], "relaxed_in": "r²SCAN", "starting_structure": "a calculated one from the Alexandria database"}, "values": {"band_gap_eV": 2.8, "gap_type": "indirect", "valence_top_at": "Γ", "conduction_bottom_at": "zone-boundary point k = (0, 1, 0)", "least_direct_gap_eV": 2.86, "least_direct_gap_at": "near k = (0, 1, 0.33)"}, "ground_state": {"method": "r²SCAN", "program": "our DFT code", "energy_above_hull_meV_per_atom": 2, "band_gap_eV": 2.26, "magnetic_order_without_4f_moments": "none"}, "run_times": {"this_property": ["Our DFT code, HSE06 single point with band energies (16 atoms, 24 k-points, bands at 5 k-points): 3.3 min on 16 vCPUs (Intel Xeon)."]}}